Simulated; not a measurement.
{"formula": "Mn3Nb(PO4)4", "space_group": "P1", "property": "effective masses", "method": {"name": "r²SCAN+U without spin–orbit coupling or phonons, as the bare bands' conductivity masses, averaged over each edge's carriers at 300 K", "program": "The DFT code and BoltzTraP2 26.3.1"}, "notes": ["A carrier's mass is the harmonic mean over directions.", "The distance to the next band is the least at one k-point, among the states within 0.1 eV of the edge.", "The moments are held in their order, which a real crystal may have lost at 300 K. Another order, even of nearly the same energy, can halve or double a heavy mass.", "Values are capped at 50 mₑ. A heavier mass is only rough, and the interpolation's noise can make it far too light.", "These masses can depend strongly on the U, and with the same U two codes differed by a quarter in one of our tests. Real carriers in such a crystal may hop as small polarons, which are left out.", "The remaining notes are on the crystal's structure and ground state.", "In our tests on oxides, the gap in r²SCAN with a U missed measured ones by 0.5 eV on average, and was about as often too wide as too narrow.", "r²SCAN+U can choose the wrong magnetic order, or give one to a crystal that really has none."], "caution": "Some of these results are doubtful; see the notes after them.", "values": {"electron_mass_mₑ": 19, "electron_masses_by_direction_mₑ": {"at 3° from [1−10]": 7.3, "at 14° from [110]": "over 50", "along c": "over 50"}, "electron_density_of_states_mass_mₑ": 9.6, "effective_density_of_conduction_states_at_300_K_per_cm3": 7.5e+20, "distance_to_the_next_conduction_band_of_its_spin_eV": 0.56, "hole_mass_mₑ": "over 50", "hole_masses_by_direction_mₑ": {"along c": 39, "at 8° from [1−10]": "over 50", "at 19° from [110]": "over 50"}, "hole_density_of_states_mass_mₑ": 17, "effective_density_of_valence_states_at_300_K_per_cm3": 1.7e+21, "distance_to_the_next_valence_band_of_its_spin_eV": 0.44}, "structure": {"cell": {"a": 4.954, "b": 6.01, "c": 9.939, "alpha": 89.54, "beta": 88.68, "gamma": 89.56}, "sites": [["Mn", "1a", 0, 0, 0], ["Mn", "1a", 0.1394, 0.4854, 0.4407], ["Mn", "1a", 0.503, 0.4877, 0.947], ["Nb", "1a", 0.6326, 0.9805, 0.5071], ["P", "1a", 0.2264, 0.9862, 0.3189], ["P", "1a", 0.4768, 0.9753, 0.8244], ["P", "1a", 0.646, 0.4791, 0.6388], ["P", "1a", 0.9529, 0.4956, 0.1236], ["O", "1a", 0.2454, 0.9928, 0.1717], ["O", "1a", 0.2611, 0.4816, 0.0937], ["O", "1a", 0.3306, 0.176, 0.8851], ["O", "1a", 0.3362, 0.7682, 0.8848], ["O", "1a", 0.3493, 0.4816, 0.6138], ["O", "1a", 0.3779, 0.177, 0.3942], ["O", "1a", 0.3822, 0.79, 0.3907], ["O", "1a", 0.4153, 0.9756, 0.6646], ["O", "1a", 0.7264, 0.4797, 0.7839], ["O", "1a", 0.7779, 0.9769, 0.827], ["O", "1a", 0.7854, 0.2731, 0.5641], ["O", "1a", 0.7871, 0.6825, 0.5614], ["O", "1a", 0.8, 0.3051, 0.0514], ["O", "1a", 0.8178, 0.7048, 0.0668], ["O", "1a", 0.9228, 0.475, 0.2764], ["O", "1a", 0.9339, 0.9815, 0.3764]], "relaxed_in": "r²SCAN+U (U = 1.7 eV on Mn)", "starting_structure": "a calculated one from the Materials Project"}, "ground_state": {"method": "r²SCAN+U", "program": "dft", "energy_above_hull_meV_per_atom": 69, "magnetic_order": "antiferromagnetic"}, "notes_on_the_results": {"notes": ["Electrons: 7.27 mₑ at 3° from [1−10], 69 at 14° from [110] and 250 along c, with a harmonic mean of 19.2. Their density-of-states mass, with all bands and valleys, is 9.64 mₑ. At the edge's own wavevector, the next band of its spin lies 0.69 eV higher. Among the states within 0.1 eV of the edge, that vertical distance falls to about 0.56 eV.", "Holes: 39.2 mₑ along c, 76 at 8° from [1−10] and 300 at 19° from [110], with a harmonic mean of 72. Their density-of-states mass, with all bands and valleys, is 16.7 mₑ. At the edge's own wavevector, the next band of its spin lies 0.56 eV lower. Among the states within 0.1 eV of the edge, that vertical distance falls to about 0.44 eV.", "The gap of these bands, 0.56 eV, is well under HSE06's, 1.74, but HSE06 can overstate the gaps of such compounds, so either may be the nearer.", "The real crystal may be a metal, without these band edges.", "The magnetic cell is twice as large as the crystal's primitive cell. That folds the bands, so the next band can be the same one, brought from another wavevector.", "The remaining notes are on the crystal's structure and ground state.", "The crystal's relaxation began in space group Pm with 24 atoms in the primitive cell, and didn't keep that symmetry."], "on_the_method": {"known_error": "We have no test on magnets or on bands as narrow as its electrons' and holes', whose masses depend strongly on the functional and the U, and whose real carriers often hop as small polarons."}}, "run_times": {"this_property": ["r²SCAN+U single point with band energies, 4 runs (48 atoms, 64 k-points, spin-polarised): from 2.6 min (bands at 56 k-points) to 11 min (bands at 320 k-points) on 16 vCPUs (AMD EPYC), summing to 27 min.", "BoltzTraP2, band interpolation and Boltzmann transport (48 atoms, 6 bands, 121 irreducible k-points): 3 s on 4 vCPUs (AMD EPYC).", "Together these used 7.3 vCPU-hours."]}}